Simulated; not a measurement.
{"formula": "C8H6AgN3O2", "space_group": "P2_1/c", "property": "one free layer's structure and bands, and the energy to peel it off the crystal", "method": {"name": "r²SCAN+rVV10, with HSE06 for the gap that is marked so", "program": "dft", "known_error": "In our tests its exfoliation energies lay within the wide scatter of measurements for three crystals and 35% under the one measurement for a fourth, the gaps of 11 monolayers were on average a fifth narrower than tunnelling spectra give on a substrate (which itself narrows them), and the ionisation energies of three dichalcogenides were within 0.15 eV of the usual values on a substrate, so that with the narrow gaps their affinities came out 0.4 to 0.6 eV too large, while wide-gap BN's ionisation energy was 1.5 eV too small. Those tests were all without HSE06."}, "notes": ["The layer's values leave out spin–orbit coupling.", "The shortest contact between the crystal's layers is H–H.", "The layer was relaxed with about 14 Å of vacuum between its images, keeping its symmetry, and wasn't tested for distortions or unstable vibrations. Its cell is converged to about 0.3% by its stress, with any steps made between relaxations in fixed cells.", "The space group and the ground state are the bulk crystal's, as are the sizes of the errors in the later notes, though their warnings about the method hold for the layer too.", "The remaining notes are on the crystal's structure and ground state.", "r²SCAN+rVV10 puts Cu's and Ag's filled d levels too high, so such a compound's gap is typically 0.6 to 1.1 eV too narrow, and can close."], "caution": "Some of these results are doubtful; see the notes after them.", "values": {"exfoliation_energy_meV_per_Å2": 15.2, "exfoliation_energy_meV_per_atom": 13, "layer_band_gap_eV": 2.41, "layer_gap_is_direct": true, "layer_valence_top_at": "Γ", "layer_conduction_bottom_at": "Γ", "layer_band_gap_hse06_eV": 3.54, "layer_ionisation_energy_eV": 4.78, "layer_electron_affinity_eV": 2.37, "layer_magnetic_order": "none", "layer_thickness_between_outermost_nuclei_Å": 11.93, "layer_strain_when_freed_percent": {"least": -0.3, "greatest": 0.2}, "layer_spacing_in_the_crystal_Å": 11.35, "shortest_contact_between_layers_Å": 2.27}, "structure": {"free_layer": {"layer_group_in_its_standard_setting": "p2_1/b11", "cell": {"a": 4.354, "b": 16.269, "gamma": 90.0}, "columns": ["element", "x", "y", "height_Å"], "atoms": [["Ag", 0.7205, 0.2813, -1.441], ["Ag", 0.7795, 0.7813, -1.441], ["Ag", 0.2205, 0.2187, 1.441], ["Ag", 0.2795, 0.7187, 1.441], ["C", 0.0168, 0.8444, -5.153], ["C", 0.4832, 0.3444, -5.153], ["C", 0.6284, 0.4221, -5.132], ["C", 0.8716, 0.9221, -5.132], ["C", 0.2182, 0.8203, -4.163], ["C", 0.2818, 0.3202, -4.163], ["C", 0.5815, 0.4782, -4.117], ["C", 0.9185, 0.9782, -4.117], ["C", 0.2281, 0.377, -3.141], ["C", 0.2719, 0.877, -3.141], ["C", 0.1223, 0.9534, -3.117], ["C", 0.3777, 0.4534, -3.117], ["C", 0.1456, 0.6373, -1.81], ["C", 0.3544, 0.1373, -1.81], ["C", 0.1396, 0.0677, -1.394], ["C", 0.3604, 0.5677, -1.394], ["C", 0.6396, 0.4323, 1.394], ["C", 0.8604, 0.9323, 1.394], ["C", 0.6456, 0.8627, 1.81], ["C", 0.8544, 0.3627, 1.81], ["C", 0.6223, 0.5466, 3.117], ["C", 0.8777, 0.0466, 3.117], ["C", 0.7281, 0.123, 3.141], ["C", 0.7719, 0.623, 3.141], ["C", 0.0815, 0.0218, 4.117], ["C", 0.4185, 0.5218, 4.117], ["C", 0.7182, 0.6798, 4.163], ["C", 0.7818, 0.1798, 4.163], ["C", 0.1284, 0.0779, 5.132], ["C", 0.3716, 0.5779, 5.132], ["C", 0.5168, 0.6556, 5.153], ["C", 0.9832, 0.1556, 5.153], ["O", 0.5329, 0.1287, -2.759], ["O", 0.9671, 0.6287, -2.759], ["O", 0.1727, 0.7018, -1.088], ["O", 0.3273, 0.2018, -1.088], ["O", 0.6727, 0.7982, 1.088], ["O", 0.8273, 0.2982, 1.088], ["O", 0.0329, 0.3713, 2.759], ["O", 0.4671, 0.8713, 2.759], ["N", 0.0452, 0.3731, -2.031], ["N", 0.4548, 0.8731, -2.031], ["N", 0.2217, 0.9891, -1.965], ["N", 0.2783, 0.4891, -1.965], ["N", 0.077, 0.4405, -1.337], ["N", 0.423, 0.9405, -1.337], ["N", 0.577, 0.0595, 1.337], ["N", 0.923, 0.5595, 1.337], ["N", 0.7217, 0.5109, 1.965], ["N", 0.7783, 0.0109, 1.965], ["N", 0.5452, 0.1269, 2.031], ["N", 0.9548, 0.6269, 2.031], ["H", 0.5349, 0.3025, -5.964], ["H", 0.9651, 0.8025, -5.964], ["H", 0.7127, 0.9373, -5.928], ["H", 0.7873, 0.4373, -5.928], ["H", 0.1716, 0.2606, -4.159], ["H", 0.3284, 0.7606, -4.159], ["H", 0.7005, 0.5366, -4.07], ["H", 0.7995, 0.0366, -4.07], ["H", 0.5929, 0.5828, -1.719], ["H", 0.9072, 0.0828, -1.719], ["H", 0.1457, 0.0618, -0.31], ["H", 0.3543, 0.5618, -0.31], ["H", 0.6457, 0.4382, 0.31], ["H", 0.8543, 0.9382, 0.31], ["H", 0.0929, 0.9172, 1.719], ["H", 0.4071, 0.4172, 1.719], ["H", 0.2005, 0.9634, 4.07], ["H", 0.2995, 0.4634, 4.07], ["H", 0.6716, 0.2394, 4.159], ["H", 0.8284, 0.7394, 4.159], ["H", 0.2127, 0.5627, 5.928], ["H", 0.2873, 0.0627, 5.928], ["H", 0.0349, 0.1975, 5.964], ["H", 0.4651, 0.6975, 5.964]], "relaxed_in": "r²SCAN+rVV10"}, "bulk_crystal": {"cell": {"a": 13.691, "b": 4.366, "c": 16.233, "beta": 124}, "sites": [["Ag", "4e", 0.1277, 0.1883, 0.3435], ["C", "4e", 0.1202, 0.6325, 0.1212], ["C", "4e", 0.1584, 0.6595, 0.7103], ["C", "4e", 0.2764, 0.6544, 0.0842], ["C", "4e", 0.2821, 0.674, 0.514], ["C", "4e", 0.3675, 0.0372, 0.6531], ["C", "4e", 0.3816, 0.683, 0.5103], ["C", "4e", 0.4663, 0.0381, 0.6501], ["C", "4e", 0.4738, 0.6371, 0.0808], ["O", "4e", 0.0966, 0.6936, 0.7464], ["O", "4e", 0.2414, 0.0207, 0.2408], ["N", "4e", 0.1129, 0.5721, 0.492], ["N", "4e", 0.1692, 0.7249, 0.0661], ["N", "4e", 0.1794, 0.5113, 0.4597], ["H", "4e", 0.0247, 0.6393, 0.0713], ["H", "4e", 0.1491, 0.101, 0.648], ["H", "4e", 0.3605, 0.1751, 0.7051], ["H", "4e", 0.3851, 0.5528, 0.4551], ["H", "4e", 0.445, 0.1244, 0.4157], ["H", "4e", 0.4584, 0.6764, 0.7974]], "relaxed_in": "r²SCAN+rVV10", "starting_structure": "a measured one from the Crystallography Open Database"}}, "ground_state": {"method": "r²SCAN+rVV10", "program": "dft", "energy_above_hull_meV_per_atom": 289, "magnetic_order": "none"}, "notes_on_the_results": {"notes": ["The layer changes its shape when it's freed, with atoms moving by up to 0.8 Å.", "Where the edges lie is less sure than the gap, since other valleys may come close.", "In HSE06, by the DFT code, at the same positions and without spin–orbit coupling, the layer's gap is 3.54 eV, direct or nearly so. The crystal's gap in HSE06 is 3.64 eV."]}, "run_times": {"this_property": ["r²SCAN+rVV10 single point, 5 runs (80 atoms): from 17 s (36 k-points) to 51 s (12 k-points, cell with vacuum) on 16 vCPUs (Intel Xeon), summing to 2.4 min.", "r²SCAN+rVV10 relaxation in a fixed cell, 8 runs (80 atoms, 12 k-points, cell with vacuum): from 70 s (11 steps) to 3.4 min (21 steps) on 16 vCPUs (Intel Xeon), summing to 16 min.", "r²SCAN+rVV10 single point with band energies, 2 runs (80 atoms, 12 k-points, cell with vacuum): 40 s (bands at 10 k-points) and 57 s (bands at 27 k-points) on 16 vCPUs (Intel Xeon).", "HSE06 single point with band energies (80 atoms, 4 k-points, bands at 1 k-point, cell with vacuum): 51 s on 32 vCPUs (Intel Xeon).", "HSE06 single point (80 atoms, 15 k-points): 21 s on 32 vCPUs (AMD EPYC).", "Together these used 6.0 vCPU-hours."]}}